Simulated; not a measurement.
{"formula": "PdGeSeS2", "space_group": "C2/m", "property": "point defect", "of": {"defect": "Pd on Ge's site"}, "method": {"name": "r²SCAN+rVV10 supercell at one k-point, searched from several starting structures in PBEsol, corrected for its size, and set against HSE06's band edges", "program": "VASP 6.6.1, with our DFT code for the band edges and the permittivity, and pydefect 0.10.1 for the correction"}, "notes": ["Charges from +2 to −4 were calculated, in a supercell of 50 atoms whose images lie 10.1 Å apart. There, at one mean-value k-point, away from Γ, VASP relaxed 24 defect structures with PBEsol, and then, with r²SCAN+rVV10, the best at each charge that the defect held. A relaxation stops, often at its first step in the second functional, once it is predicted to gain under 4 meV more in the first or 8 meV in the second, and that gain is counted. One that runs out of steps may have up to 50 meV left. The size correction (after Kumagai and Oba) uses a static permittivity of 6.4 to 11.7 by axis.", "The remaining notes are on the crystal's structure and ground state.", "The gap in r²SCAN+rVV10 is typically 20 to 30% too narrow, by our tests."], "caution": "Some of these results are doubtful; see the notes after them.", "structure": {"cell": {"a": 14.324, "b": 3.502, "c": 9.364, "beta": 107.33}, "sites": [["Pd", "4i", 0.1174, 0, 0.4823], ["Ge", "4i", 0.4152, 0, 0.1904], ["Se", "4i", 0.4118, 0, 0.7071], ["S", "4i", 0.1294, 0, 0.9646], ["S", "4i", 0.3251, 0, 0.3476]], "relaxed_in": "r²SCAN+rVV10", "starting_structure": "a calculated one from the Open Quantum Materials Database"}, "values": {"host_band_gap_eV": 2.04, "stable_charges": [1, 0, -1, -2], "transition_levels": [{"charges": "+1/0", "above_valence_band_eV": 0.27, "below_conduction_band_eV": 1.77}, {"charges": "0/-1", "above_valence_band_eV": 1.0, "below_conduction_band_eV": 1.04}, {"charges": "-1/-2", "above_valence_band_eV": 1.75, "below_conduction_band_eV": 0.29}], "formation_energy_with_fermi_level_at_valence_band_top_eV": {"+2": 2.15, "+1": 2.0, "0": 2.28, "-1": 3.28, "-2": 5.03, "-3": 7.76}, "formation_energy_with_fermi_level_in_mid_gap_eV": 2.26, "growth_for_these_energies": {"favours_the_defect": "most", "chemical_potentials_from_elements_at_0_K_eV": {"Pd": -0.64, "Ge": -0.6}, "in_equilibrium_with": ["solid PdGeS₃ from the Materials Project", "solid PdGeSe₃ from Alexandria", "solid PdSe₂ (structure by analogy)", "solid PdGeS (structure by analogy)"]}, "opposite_growth": {"chemical_potentials_from_elements_at_0_K_eV": {"Pd": -0.64, "Ge": -0.59}, "in_equilibrium_with": ["solid PdGeS₃ from the Materials Project", "solid PdGeS (structure by analogy)", "solid GeS₂ from the Materials Project"], "adds_to_formation_energy_eV": 0.01}, "unpaired_electrons": {"+1": 1, "0": 0, "-1": 1, "-2": 0}, "capture_of_a_carrier": {"charge_before": 0, "captures": "electron", "zero_phonon_line_eV": 1.04, "relaxation_energy_eV": 0.2, "mean_phonon_energy_meV": 27, "huang_rhys_factor": 7.7, "classical_barrier_to_nonradiative_capture_eV": 0.85, "emission_peak_if_radiative_eV": 0.83, "emission_width_at_300_K_eV": 0.25}}, "ground_state": {"method": "r²SCAN+rVV10", "program": "our DFT code", "energy_above_hull_meV_per_atom": 2, "magnetic_order": "none"}, "notes_on_the_results": {"notes": ["Aligned by the mean electrostatic potential, HSE06's valence-band top lies 0.46 eV below r²SCAN+rVV10's, and its conduction-band bottom 0.34 eV above r²SCAN+rVV10's, whose gap is 1.24 eV with the supercell's settings. Unless it is said below, a deep level stays put while those edges move, so its depth changes by that edge's shift.", "At a charge of −2, it has 3 S at 2.21 to 2.43 Å and 1 Se at 2.37 Å, where Ge had 3 S at 2.24 Å and 1 Se at 2.38 Å, and lies 0.3 Å off the site. At a charge of −1, with one unpaired electron and 68% of the atoms' spin on one Pd and one S, it has 3 S at 2.22 to 2.40 Å and 1 Se at 2.41 Å, where Ge had 3 S at 2.24 Å and 1 Se at 2.38 Å, and lies 0.4 Å off the site. At a charge of 0, it has 3 S at 2.20 to 2.33 Å and 1 Se at 2.42 Å, where Ge had 3 S at 2.24 Å and 1 Se at 2.38 Å, and lies 0.3 Å off the site. At a charge of +1, with one unpaired electron and 63% of the atoms' spin on one Pd and one S, it has 3 S at 2.23 to 2.34 Å and 1 Se at 2.41 Å, where Ge had 3 S at 2.24 Å and 1 Se at 2.38 Å.", "These energies put the crystal 2 meV per atom above its competing phases of other formulas, which is within the functional's error, so it is taken as level with them, which narrows the chemical potentials' range or fixes them.", "At a charge of 0 the defect can capture an electron from the conduction-band bottom, which frees 1.04 eV. The atoms then move, by 3.2 amu^½ Å in mass-weighted distance, and give 0.20 eV to phonons, so the emission peaks at 0.83 eV. Of that relaxation, 0.02 eV is the correction for the cell's size, mostly for the ions' polarisation beyond it. The motion and its forces are only those within the cell. By the forces that set off that motion, the phonons' mean energy is 27 meV, and so the Huang–Rhys factor is 7.7. That makes the band 0.17 eV wide at half its height in the cold, and 0.25 eV at 300 K. The two states' parabolas cross 0.85 eV up, which is the classical barrier to capture without light. Any error in HSE06's gap passes into these energies. Stiff modes rule the phonons' mean energy, so the Huang–Rhys factor is a lower bound. This isn't the light of a transition within Pd's own d or f shells, which wasn't calculated. In our tests in GaN, this method's emission peaks were 0.15 to 0.9 eV too low.", "Where Pd has a partly filled d or f shell, its levels are less sure, since r²SCAN misplaces such a shell. That near the conduction-band bottom, and at so high a charge, (−1/−2) may not lie in the gap at all, given the error of the correction for the cell's size.", "These numbers aren't settled, and are only for information. With the Fermi level at the valence-band top, the formation energy came out at 11.46 eV at a charge of −4.", "At a charge of +2 and −3, where it isn't stable, the last carriers may be the band's own, which only so small a cell holds near the defect. The size correction reaches 1.6 eV, so the energy at a charge of −3 is less sure. The level (+1/0) lies inside r²SCAN's own valence band, and would leave the gap if it moved with that edge to HSE06's. The level (−1/−2) lies inside r²SCAN's own conduction band, and would leave the gap if it moved with that edge to HSE06's. Each charge's spin was chosen at a k-point that splits degenerate levels, and in PBEsol unless another came close there, so a higher one may be the true one. Only the nearest neighbours are listed, so longer bonds may be left out."], "on_the_method": {"known_error": "This sort of defect wasn't checked systematically, but donors' levels deeper than 0.1 eV were 0.4 eV from measured ones on average, and anion vacancies' 0.6 eV; formation energies were 0.5 eV off for Schottky and Frenkel pairs, nearly all in halides, and a like calculation of neutral oxygen vacancies was 0.8 eV off."}}, "run_times": {"this_property": ["Our DFT code, r²SCAN single point, 2 runs (10 atoms): 11 s (60 k-points) and 23 s (225 k-points) on 4 vCPUs (AMD EPYC).", "Our DFT code, r²SCAN single point with band energies (10 atoms, 60 k-points, bands at 104 k-points): 9 s on 16 vCPUs (AMD EPYC).", "Our DFT code, r²SCAN single point with band energies, 2 runs (10 atoms, 60 k-points): 13 s (bands at 26 k-points) and 16 s (bands at 32 k-points) on 4 vCPUs (AMD EPYC).", "Our DFT code, HSE06 single point with band energies (10 atoms, 60 k-points, bands at 5 k-points): 2.2 min on 16 vCPUs (Intel Xeon).", "Our DFT code, r²SCAN single point with band energies (10 atoms, 96 k-points, bands at 4 k-points): 10 s on 4 vCPUs (Intel Xeon).", "Our DFT code, r²SCAN DFPT Γ-point phonons, permittivity and Born charges with their ground state (10 atoms, 60 k-points, further k-points of its own for the field's response): 56 s on 16 vCPUs (Intel Xeon).", "pydefect, finite-size charge corrections, 36 runs: 2 to 3 s each on 4 vCPUs (Intel Xeon), summing to 77 s.", "Its runs, timed or not, include those on the perfect crystal, and any on an element, but not those behind its hull of competing phases."]}}